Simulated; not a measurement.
{"formula": "Mo3SeCl7", "space_group": "P3m1", "property": "orbital make-up of the electronic states", "method": {"name": "r²SCAN+U+rVV10 (U = 2.7 eV on Mo), with Löwdin's projections of the states", "program": "our DFT code", "known_error": "In our tests on eleven compounds of Cr to Ni, VASP's U, which acts on other orbitals than our DFT code's, gave the d states 1 to 9 points more of the valence edge, in one made the lowest empty state another band's, and moved the d states' centre up by up to 0.4 eV and the anion's p down by up to 0.6 in the five where those were compared, while another choice of orbitals often changes a share by 10 to 60% of itself."}, "notes": ["Our DFT code projects the states on free atoms' orbitals, made orthogonal by Löwdin's method, and our own script averages over energy, so counts and shares are approximate.", "A shell's centre is the mean energy of the middle 80% of its filled states, over all its element's atoms, and its marks are the means around their 10% and 90% points. Its count includes its share of the bonds, so a formally empty shell has one too.", "Energies are from the valence-band top, and states are counted down to −17 eV. A shell may have gaps between its marks, so its centre is a mean and needn't be a level. Weight in a distant band can pull a mark far out, and the centre too.", "The U lowers the filled states of the shell that it acts on and raises the empty ones, so these figures depend on its size.", "The shares of the highest filled and the lowest empty state are means over any states that are degenerate with them. Those within 0.3 eV can differ, since a flatter band nearby can outweigh that state.", "The rest of the states lies in shells that aren't named, such as most elements' outer s, or in no orbital, as between the atoms. Most metals' empty p shells aren't projected on, so their neighbours' counts and shares take in part of that weight.", "These states are calculated without spin–orbit coupling, which would split Se 4p.", "The remaining notes are on the crystal's structure and ground state.", "r²SCAN+U+rVV10 can choose the wrong magnetic order, or give one to a crystal that really has none."], "caution": "The crystal's structure or ground state is in some doubt; see the notes after the results.", "structure": {"cell": {"a": 7.308, "c": 5.859}, "sites": [["Mo", "3d", 0.1668, 0.8332, 0], ["Se", "1a", 0, 0, 0.2512], ["Cl", "1b", "1/3", "2/3", 0.7395], ["Cl", "3d", 0.4938, 0.5062, 0.2329], ["Cl", "3d", 0.8385, 0.1615, 0.7668]], "relaxed_in": "r²SCAN+U+rVV10 (U = 2.7 eV on Mo)", "starting_structure": "a calculated one, made by putting other elements into a structure from the Materials Project or the Crystallography Open Database and relaxing it with the learned potential PET-OMat"}, "values": {"filled_shells": {"Mo 4d": {"electrons_per_atom": 4.6, "centre_eV": -2.86, "lower_mark_eV": null, "upper_mark_eV": -0.6}, "Se 4p": {"electrons_per_atom": 4.4, "centre_eV": -1.71, "lower_mark_eV": -4.0, "upper_mark_eV": -0.5}, "Cl 3p": {"electrons_per_atom": 5.4, "centre_eV": -3.12, "lower_mark_eV": -4.7, "upper_mark_eV": -1.3}}, "shares_within_0.3_eV_of_the_valence_band_top_percent": {"Mo 4d": 38, "Cl 3p": 36, "Se 4p": 21, "the rest": 5}, "shares_within_0.3_eV_of_the_conduction_band_bottom_percent": {"Mo 4d": 69, "Cl 3p": 13, "Se 4p": 11, "the rest": 7}, "shares_of_the_highest_filled_state_percent": {"Mo 4d": 38, "Cl 3p": 33, "Se 4p": 24, "the rest": 4}, "shares_of_the_lowest_empty_state_percent": {"Mo 4d": 61, "Se 4p": 15, "Cl 3p": 15, "the rest": 9}}, "ground_state": {"method": "r²SCAN+U+rVV10", "program": "our DFT code", "energy_above_hull_meV_per_atom": 15, "magnetic_order": "antiferromagnetic"}, "notes_on_the_results": {"notes": ["Part of Mo 4d lies far down, among the s bands, which pull its lower mark down to −6.5 eV, so that isn't given as a value.", "The remaining notes are on the crystal's structure and ground state.", "The crystal's relaxation moved far from the starting structure.", "In its magnetic order, a distortion strains the crystal by up to 0.7% and shifts atoms by up to 0.03 Å, which is averaged out in the structure that is given.", "A U works against bonds between atoms of Mo or W, and favours moments in their place. In this crystal, atoms of Mo or W have moments, and their polyhedra share edges or faces. Not all such neighbours really bond. But if these do, their moments, their couplings and the gap may be false, and a form with shorter bonds may be more stable.", "The gap in r²SCAN+U+rVV10 may be too narrow, but a U on Mo or W can also open a gap in a crystal that is really a metal."]}, "run_times": {"this_property": ["Our DFT code, r²SCAN+U+rVV10 single point with density of states (22 atoms, 60 k-points, 400-point k-mesh for the density of states, spin-polarised): 4.3 min on 16 vCPUs (Intel Xeon)."]}}